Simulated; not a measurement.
{"formula": "BiHgN", "space_group": "P-1", "property": "Seebeck coefficient against doping and temperature", "of": {"carriers": "holes"}, "method": {"name": "Boltzmann equation at a constant relaxation time, on HSE06's bands with spin–orbit coupling, as our own script fitted them to its levels and r²SCAN's", "program": "The DFT code and BoltzTraP2 26.3.1", "known_error": "In our tests on five undoped semimetals at 300 K, it had the wrong sign in two, and missed the measured coefficients by 8 to 79 μV/K, while it gave another, Fe₂VAl, a false gap of about 1 eV. In later tests with the DFT code on ScAs and WSi₂, whose bands overlap by over 1 eV, it had the right signs, and missed their small coefficients by up to 7 μV/K. Our only test on a doped crystal whose bands overlap by over 0.1 eV in r²SCAN was Cu₃SbSe₄, which is really a semiconductor, and there it missed measured coefficients by up to 370 μV/K."}, "notes": ["Each mass is that of one parabolic band with as many holes and the same conductivity or Seebeck coefficient. Those are of the holes alone, and count the undoped crystal's own among them. The Seebeck mass is null where no such band was found.", "While one sign of carrier conducts, the coefficient depends on how the relaxation time changes with energy, and not on its length. The second set of values has scattering in proportion to the density of states, which in doped crystals missed measurements by more, nearly always falling short, and sometimes had the wrong sign. Among undoped semimetals it had the measured sign in CoSi, NbP, NbAs, TaAs and ScAs, but on r²SCAN's bands not in Fe₂VAl.", "Doping only moves the Fermi level in the static crystal's bands, which is crude at 10²¹ per cm³. Phonon drag and polarons are left out, and whether the crystal can be so doped or so heated isn't calculated."], "caution": "Some of these results are doubtful; see the notes after them.", "values": {"seebeck_coefficient_microvolt_per_K": null}, "structure": {"cell": {"a": 3.345, "b": 9.539, "c": 11.54, "alpha": 80.81, "beta": 92.31, "gamma": 84.49}, "sites": [["Bi", "2i", -0.2078, 0.3354, 0.2781], ["Bi", "2i", 0.3312, 0.3454, 0.7722], ["Hg", "2i", 0.1153, 0.3407, 0.5223], ["Hg", "2i", 0.247, 0.3544, 0.035], ["N", "2i", 0.0224, 0.9971, 0.0477], ["N", "2i", 0.4781, 0.0031, 0.4523]], "relaxed_in": "r²SCAN+rVV10", "starting_structure": "a calculated one from the Alexandria database"}, "ground_state": {"method": "r²SCAN+rVV10", "program": "dft", "energy_above_hull_meV_per_atom": 128, "magnetic_order": "none"}, "notes_on_the_results": {"notes": ["The interpolation misses further points by about 25 meV, which is more than our check allows. So the figures are only a guide, and aren't counted as this crystal's values.", "The bands are r²SCAN's, corrected by a fit to HSE06's own levels at 50 k-points. Near the edges the fit misses a point that is left out of it by about 12 meV, on average.", "The bands have an overlap of 2.11 eV, against an overlap of 1.88 eV in r²SCAN with spin–orbit coupling. A narrow gap or an overlap can change much with the method, and these results with it. HSE06 was made self-consistent on a thin k-mesh, which can widen a narrow gap by about 0.05 eV.", "Within 0.3 eV of their top, the valence bands have maxima at a point near k = (−0.08, 0.33, 0.31) (2 valleys) and at a point near k = (0.08, 0.29, 0.22) (2 valleys, 0.03 eV lower). Here k is in the reciprocal axes of the conventional cell. Valleys with a barrier of under 15 meV between them count as one.", "BoltzTraP2 interpolated the bands from 599 k-points that symmetry leaves distinct, and misses further points in and around the overlap by about 25 meV.", "If the real crystal has a gap, even HSE06 may leave it too narrow or closed, since the structure was relaxed without one, which can move the bonds that set it.", "The undoped crystal's own electrons and holes change the coefficient by 10 μV/K or more up to 10²¹ per cm³ at 300 K, up to 10²¹ at 600 K and up to 10²¹ at 900 K, and the second set's often at heavier doping and lower temperature too. Those values, of which some even have their sign reversed, hang on the overlap, and on giving electrons and holes the same relaxation time.", "The undoped values hang on the overlap, and the coefficient above all on the assumption that electrons and holes have the same relaxation time. At 600 and 900 K the two sets disagree even in its sign, so the bands alone don't settle it.", "The values without an axis are for grains of all orientations side by side. In so low a symmetry the axes are the conductivity's principal ones, which are found anew at each doping and temperature. It can conduct under 5% as well along the third as it does at best, so the coefficient there is of little use, and a few carriers of the other sign can set it.", "The highest power factor is sought among the dopings of 10¹⁷ to 10²¹ per cm³ that give the coefficient the carriers' own sign, and leave the Fermi level within 0.5 eV of the overlap. At 600 and 900 K it is still rising at one of those limits. At 300, 600 and 900 K its coefficient is under 100 μV/K in size, so the carriers' own conduction of heat would leave a poor thermoelectric.", "The remaining notes are on the crystal's structure and ground state.", "The crystal's relaxation moved far from the starting structure.", "Spin–orbit coupling takes the ground state's density of states at the Fermi level from 0.17 to 0.26 per eV per atom."]}, "run_times": {"this_property": ["r²SCAN single point (12 atoms, 24 k-points): 13 s on 4 vCPUs (AMD EPYC).", "r²SCAN single point (12 atoms, 288 k-points): 26 s on 16 vCPUs (AMD EPYC).", "r²SCAN single point with band energies (12 atoms, 144 k-points, bands at 379 k-points): 49 s on 16 vCPUs (AMD EPYC).", "r²SCAN+SOC single point with band energies, 12 runs (12 atoms, 144 k-points): from 42 s (bands at 8 k-points) to 79 s (bands at 75 k-points) on 16 vCPUs (AMD EPYC), summing to 14 min.", "Gaussian-process model of a hybrid's correction to the bands, 4 runs: 1 to 2 s each on 4 vCPUs (AMD EPYC), summing to 5 s.", "HSE06+SOC single point with band energies, 4 runs (12 atoms, 12 k-points, light settings): from 85 s (bands at 9 k-points) to 1.7 min (bands at 12 k-points) on 32 vCPUs (AMD EPYC), summing to 6.5 min.", "BoltzTraP2, band interpolation and Boltzmann transport (12 atoms, 14 bands, 599 irreducible k-points): 8 s on 4 vCPUs (AMD EPYC).", "BoltzTraP2, band interpolation and search for valleys (12 atoms, 14 bands, 599 irreducible k-points): 5 s on 4 vCPUs (AMD EPYC).", "Together these used 7.4 vCPU-hours."]}}